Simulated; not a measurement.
{"step": "I2* → 2 I*", "face": "tetragonal WSi₂(112)", "about": "Part of a network of reactions for the thermal atomic layer deposition of WSi2 on itself. The slab was cut from the crystal at rev-vdW-DF2's lattice (a = 3.226, c = 7.858 Å), and is 8.4 Å thick, with its lowest 57% of atoms held and Si outermost. In rev-vdW-DF2 it had the lowest surface energy of 19 endings of 9 low-index faces that aren't polar, each in its smallest cell, at chemical potentials midway between those of the film's equilibria with its two neighbouring solids. In rev-vdW-DF2's tests of this slab with Cl, CO and an adatom, a finer k-mesh than the energies' moved an energy of adsorption by up to 0.005 eV (0.3%), a wider cell (where the site was the same) by 0.04 eV (2.4%), and more held layers by 0.09 eV (5.5%), where the percentages are of those energies' mean size. Its outer atoms shift off their symmetric places, in patterns that lie within 0.02 eV a cell of one another. The film is taken to be this form of the crystal, though it may grow in another, or be amorphous.", "method": "Plane-wave PAW DFT in our DFT code. rev-vdW-DF2 made the structures and vibrations, from starts that learned potentials proposed, and r²SCAN+rVV10, optB88-vdW and RPBE are single points on those structures. optB88-vdW is close kin to rev-vdW-DF2, so their agreement shows little, and RPBE has no dispersion, so it binds large fragments too weakly. A star marks what is adsorbed. Each fragment is alone in its cell on a clean face, where a film that grows is crowded and rough. Energies are electronic, with no zero-point energy unless they say so. The slab is W24Si60, with its lowest 48 atoms held, in a cell of 1.24 nm² by 27.5 Å, with a dipole correction. Its k-mesh is 2×2 shifted for structures and 3×3 for energies, which are extrapolated from a Gaussian smearing of 0.2 eV. Each energy had a search for lower electronic states. rev-vdW-DF2's also tested for a magnet, and the other methods have spin only where it found one. Wavenumbers are with the slab held still, so by the reduced mass the stretch of a bond to one of its atoms is too low, by up to about half where that atom is much the lighter. Reactants and products are each at their lowest found, and apart, from runs that aren't among those timed here. Free molecules and solids were relaxed in rev-vdW-DF2 too, in cells and meshes of their own, and each method has one cutoff for them and the slab. Atoms count as bonded within 1.22 times the sum of their covalent radii plus 0.1 Å, and hollows of different stacking aren't told apart.", "search": "The learned potential PET-MAD began 18 scans and 40 guesses with the bonds half made, and refined the lowest, which it also tried at 24 other places. Another learned potential climbed from 32 copies of the lowest tops. DFT tried 3 of the lowest paths, and a lower one may exist. Moves between sites and conformers are taken to be faster than the step. One calculator jumped between all these structures, which is the likely cause of any warning on its trajectory's energy.", "known_errors": ["Against 15 barriers of small molecules on Ru, Rh, Ir and NiAl, derived from measurements (three are those of functionals that match molecular beams, one of them RPBE), the mean absolute error was 0.41 eV (46% of the mean size) in rev-vdW-DF2, 0.50 (55%) in r²SCAN+rVV10, 0.35 (39%) in optB88-vdW and 0.16 (18%) in RPBE. On average rev-vdW-DF2 put the 7 from the gas 0.56 eV (77%) too low, the 5 splittings on the surface 0.29 eV (31%) too low and the 3 recombinations 0.28 eV (22%) too high. In rev-vdW-DF2, 29 differences between them of over 0.2 eV (0.87 on average) were 58% off, and 86% had the right sign. So rev-vdW-DF2 missed our pass mark (0.2 eV and 25%, with differences under 50% off and 85% right in sign). RPBE met it. Trends between faces are barely tested. No measured case had a halogen, a precursor or a large ligand, or was on Mo or a silicide.", "A random 162 steps were searched again on PET-MAD alone, about three times as hard and from another seed. In rev-vdW-DF2 its top was over 0.1 eV lower (about 14% of a typical barrier) in 24, and that much higher in 11. Only 10 of the lower ones were converged saddles that lead to the products, and those were at most 0.5 eV lower.", "As a test of the program alone, VASP made r²SCAN+rVV10 single points on the same structures for 1099 steps of smaller fragments without spin. Its barriers differed from our DFT code's by a mean 0.004 eV (0.6% of their mean size), and by at most 0.03."], "outcome": "The top is a saddle that was converged on DFT's forces, with a negative curvature along its mode. DFT relaxations from its two sides gave the structures before and after it. Those could stop at 0.05 eV/Å, so either may be a shelf and no true minimum. The saddle's mode hardly changes the reacting I–I distance, so it's mainly another motion, such as a turn, a slide or an approach to the slab.", "top_above_the_reactants_eV": {"rev-vdW-DF2": 0.04, "r²SCAN+rVV10": 0.05, "optB88-vdW": 0.02, "RPBE": 0.07, "range": "0.05 eV, of values near zero (0.03 eV without RPBE)"}, "top_above_the_free_molecule_eV": {"rev-vdW-DF2": -1.21, "r²SCAN+rVV10": -1.33, "optB88-vdW": -1.25, "RPBE": -0.7, "range": "0.63 eV, 56% of their mean size (0.12 eV without RPBE)", "signs": "agree"}, "reaction_energy_eV": {"rev-vdW-DF2": -2.02, "r²SCAN+rVV10": -2.21, "optB88-vdW": -2.04, "RPBE": -1.93, "range": "0.28 eV, 14% of their mean size (0.19 eV without RPBE)", "signs": "agree"}, "rates": {"about": "By transition-state theory, at kT/h over the highest in free energy of the top and the two sides, with no tunnelling, diffusion or count of equivalent paths. Where two fragments meet, a constant is per site, and is to be multiplied by both coverages. The adsorbate's atoms vibrate harmonically on a rigid slab, with imaginary modes and those under 50 cm⁻¹ raised to that, which understates the entropy of what is loosely bound.", "°C": [200, 300, 400], "forward": {"rev-vdW-DF2_zero_point_change_to_the_top_eV": 0.0, "rev-vdW-DF2_prefactor_over_the_top_at_300_°C_per_s": "1.3e+12", "log10_rate_constant_per_s": {"rev-vdW-DF2": [11.8, 11.8, 11.9], "r²SCAN+rVV10": [11.6, 11.7, 11.8], "optB88-vdW": [11.9, 12.0, 12.0], "RPBE": [11.4, 11.5, 11.6], "range": [0.5, 0.5, 0.4], "range_without_RPBE": [0.3, 0.3, 0.2]}}, "backward": {"rev-vdW-DF2_zero_point_change_to_the_top_eV": -0.01, "rev-vdW-DF2_prefactor_over_the_top_at_300_°C_per_s": "1.8e+12", "log10_rate_constant_per_s": {"rev-vdW-DF2": [-9.6, -5.8, -3.1], "r²SCAN+rVV10": [-11.8, -7.6, -4.6], "optB88-vdW": [-9.7, -5.8, -3.1], "RPBE": [-9.1, -5.3, -2.7], "range": [2.7, 2.3, 1.9], "range_without_RPBE": [2.2, 1.8, 1.5]}}, "from_the_gas": {"about": "Of an ideal gas that is trapped at every collision, and then either leaves or takes this step, on 15 sites a nm².", "collisions_per_site_and_s_at_10_Pa": [5100.0, 4600.0, 4200.0], "log10_chance_per_collision": {"rev-vdW-DF2": [0.0, 0.0, 0.0], "r²SCAN+rVV10": [0.0, 0.0, 0.0], "optB88-vdW": [0.0, 0.0, 0.0], "RPBE": [0.0, 0.0, 0.0], "range": [0.0, 0.0, 0.0], "range_without_RPBE": [0.0, 0.0, 0.0]}}}, "in_rev-vdW-DF2": {"apart": {"I2*": "I to 1 Si", "I*": "I to 1 Si"}, "along_the_path": {"before": {"eV_against_the_top_on_the_structures_mesh": -0.01, "parting_I1–I2_Å": 3.01, "bonded": "I to 1 Si"}, "top": {"eV_against_the_top_on_the_structures_mesh": 0.0, "parting_I1–I2_Å": 3.06, "bonded": "I to 1 Si"}, "after": {"eV_against_the_top_on_the_structures_mesh": -1.99, "parting_I1–I2_Å": 4.63, "bonded": "I to 1 Si (×2)"}}, "at_the_top": {"bonds_to_the_slab_Å": {"I1–Si(s)": [2.5]}, "own_bonds_Å": {"I1–I2": 3.06}, "bader_charge_e": -0.5, "bader_charges_e": {"I1": -0.2, "I2": -0.3}, "work_function_eV": {"clean": 4.63, "with_it": 5.47}, "largest_move_of_a_slab_atom_Å": 0.16, "wavenumbers_cm-1": "9i 5 22 40 102 130", "structure_Å": "I1 0.00 0.00 2.25; I2 -1.47 -1.72 4.31; Si(s) -0.44 -0.82 -0.07"}}, "notes": ["No barrier was sought between the gas and its adsorbed state."], "run_times": ["a search for a fragment's poses with the learned potential PET-MAD (86 atoms): 203 s on 16 vCPUs (AMD EPYC).", "a search for a step's saddles with the learned potential PET-MAD (86 atoms): 1,608 s on 16 vCPUs (Intel Xeon).", "rev-vdW-DF2 search for a saddle and its ends in our DFT code, with the learned potential PET-MAD choosing the steps, 2 runs (86 atoms): 229 to 1,792 s each on 16 vCPUs (Intel Xeon).", "rev-vdW-DF2 relaxation of a slab in our DFT code (84 atoms): 26 s on 16 vCPUs (AMD EPYC).", "rev-vdW-DF2 single point on a slab in our DFT code, with a search for lower electronic states, 3 runs (84 to 86 atoms): 15 to 336 s each on 16 vCPUs (AMD EPYC).", "r²SCAN+rVV10 single point on a slab in our DFT code, with a search for lower electronic states, 2 runs (84 to 86 atoms): 90 to 305 s each on 16 vCPUs (AMD EPYC, Intel Xeon).", "optB88-vdW single point on a slab in our DFT code, with a search for lower electronic states, 2 runs (84 to 86 atoms): 30 to 60 s each on 16 vCPUs (AMD EPYC).", "RPBE single point on a slab in our DFT code, with a search for lower electronic states, 2 runs (84 to 86 atoms): 35 to 39 s each on 16 vCPUs (Intel Xeon).", "searches for saddles and their ends with a learned potential, and not DFT (86 atoms): 25 s on one shared H100.", "rev-vdW-DF2 force constants of an adsorbate by finite differences in our DFT code (86 atoms): 361 s on 16 vCPUs (Intel Xeon)."]}